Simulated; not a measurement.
{"formula": "SrPd4Si4", "space_group": "I4/m", "property": "electron–phonon coupling and superconductivity", "method": {"name": "An attempt at harmonic phonons and their coupling to the electrons by linear response in r²SCAN, without spin–orbit coupling", "program": "dft", "known_error": "In our tests, several metals that have been made had an imaginary phonon in PBEsol, and of the 48 that didn't, three had one in r²SCAN."}, "structure": {"cell": {"a": 8.35, "c": 4.597}, "sites": [["Sr", "2a", 0, 0, 0], ["Pd", "8h", 0.19, 0.3331, 0], ["Si", "8h", 0.1119, 0.6134, 0]], "relaxed_in": "r²SCAN", "starting_structure": "a calculated one from the Alexandria database"}, "values": {"electron_phonon_coupling_lambda": null, "superconducting_temperature_K": null}, "ground_state": {"method": "r²SCAN", "program": "dft", "energy_above_hull_meV_per_atom": 14, "magnetic_order": "none"}, "notes_on_the_results": {"notes": ["No value is given. In r²SCAN it has an imaginary harmonic phonon, of 3.0i meV at Γ. The crystal may distort, or be held by its atoms' own motion, or the functional may be wrong. A mode this small can also come from too few k-points. In that phonon, Si has 53% of the atoms' mean square displacement and Pd 47%. That displacement is 100% along c. Of the mean square motion between Si and its nearest neighbours (Pd and Si), nearly all is across the bonds."]}, "run_times": {"this_property": ["r²SCAN single point, 2 runs (9 atoms): 7 s (81 k-points) and 15 s (648 k-points) on 4 vCPUs (Intel Xeon).", "r²SCAN relaxation (9 atoms, 256 k-points, 4 steps): 8 s on 16 vCPUs (Intel Xeon).", "r²SCAN DFPT electron–phonon coupling with its ground state, Boltzmann resistivity and Eliashberg equations, stopped early after an imaginary phonon (9 atoms, 6×6×6 k-mesh, 3×3×3 q-mesh): 3.0 min on 60 vCPUs (Intel Xeon).", "Together these used 3.0 vCPU-hours."]}}